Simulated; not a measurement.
{"formula": "BaAg2As2", "space_group": "I4/mmm", "property": "shifts of the vibrations at Γ with pressure", "method": {"name": "harmonic modes at Γ, from force constants by perturbation theory in r²SCAN, in cells with 2% less and more volume, with the shape and atoms relaxed", "program": "The DFT code, with our own scripts for the modes and their slopes", "known_error": "In our only test on a metal, Sb, the slope was nearly twice the measured one, while in 14 insulators without moments, half of 62 measured slopes, all under 10 cm⁻¹ per GPa, were met within 0.4."}, "notes": ["A Grüneisen parameter is −d ln ν/d ln V, and a slope is that times the frequency over the bulk modulus, both at zero pressure and 0 K.", "A line whose frequency is imaginary or zero is given no shift.", "In our tests, two codes' Grüneisen parameters differed by up to 0.15 for lines above 170 cm⁻¹, and mostly by up to 0.4 for those from 90 to 150, and none under 90 was compared. For a line near 90 cm⁻¹ that pressure softens fast, they were −5.9 and −4.4.", "A negative frequency is an imaginary one.", "The k-points can move a metal's low modes far: in our tests a denser mesh raised one by half in one metal, and made a large imaginary one real in another."], "caution": "Some of these results are doubtful; see the notes after them.", "values": {"highest_mode_slope_cm-1_per_GPa": null, "highest_mode_gruneisen_parameter": null, "least_gruneisen_parameter_of_modes_from_50_cm-1": null, "modes": [{"frequency_cm-1": -36, "symmetry": "Eg", "allowed_in": "Raman", "gruneisen_parameter": null, "slope_cm-1_per_GPa": null, "kinetic_energy_and_motion": "Ag 58%, As 42%"}, {"frequency_cm-1": 73, "symmetry": "B1g", "allowed_in": "Raman", "gruneisen_parameter": null, "slope_cm-1_per_GPa": null, "kinetic_energy_and_motion": "Ag 100%"}, {"frequency_cm-1": 74, "symmetry": "Eu", "allowed_in": "infrared", "gruneisen_parameter": null, "slope_cm-1_per_GPa": null, "kinetic_energy_and_motion": "Ag 50%, Ba 47%"}, {"frequency_cm-1": 81, "symmetry": "A2u", "allowed_in": "infrared", "gruneisen_parameter": null, "slope_cm-1_per_GPa": null, "kinetic_energy_and_motion": "As 59%, Ba 39%"}, {"frequency_cm-1": 113, "symmetry": "A2u", "allowed_in": "infrared", "gruneisen_parameter": null, "slope_cm-1_per_GPa": null, "kinetic_energy_and_motion": "Ag 55%, Ba 33%"}, {"frequency_cm-1": 115, "symmetry": "Eu", "allowed_in": "infrared", "gruneisen_parameter": null, "slope_cm-1_per_GPa": null, "kinetic_energy_and_motion": "As 67%, Ba 26%; stretches Ag–As"}, {"frequency_cm-1": 135, "symmetry": "Eg", "allowed_in": "Raman", "gruneisen_parameter": null, "slope_cm-1_per_GPa": null, "kinetic_energy_and_motion": "As 58%, Ag 42%; stretches Ag–As"}, {"frequency_cm-1": 182, "symmetry": "A1g", "allowed_in": "Raman", "gruneisen_parameter": null, "slope_cm-1_per_GPa": null, "kinetic_energy_and_motion": "As 100%; stretches As–As and Ag–As"}], "bulk_modulus_GPa": 63, "percent_change_of_axes_for_1_percent_of_volume": {"a": 0.35, "c": 0.3}}, "structure": {"cell": {"a": 4.574, "c": 11.255}, "sites": [["Ba", "2a", 0, 0, 0], ["Ag", "4d", 0, 0.5, 0.25], ["As", "4e", 0, 0, 0.3844]], "relaxed_in": "r²SCAN", "starting_structure": "a measured one from the Crystallography Open Database"}, "ground_state": {"method": "r²SCAN", "program": "dft", "energy_above_hull_meV_per_atom": 17, "magnetic_order": "none"}, "notes_on_the_results": {"notes": ["If it's really a metal, free electrons largely hide the infrared lines.", "An imaginary frequency means that in r²SCAN the crystal would distort along that vibration. Moving the atoms along the vibration at 36i cm⁻¹ would lower the space group to C2/m, or further, depending on how its components are combined.", "No shift counts as a value, since the structure is unstable as calculated.", "Its harmonic spectrum, by frozen waves, has a mode of 31i cm⁻¹ at Γ, so the crystal may distort at 0 K, and all of this is for the undistorted structure."]}, "run_times": {"this_property": ["r²SCAN relaxation in a fixed cell, 5 runs (5 atoms, 864 k-points): from 6 s to 10 s (both of those: 3 steps) on 16 vCPUs (AMD EPYC), summing to 40 s.", "r²SCAN DFPT Γ-point phonons with their ground state, 3 runs (5 atoms, 864 k-points): 2.4 to 2.8 min each on 16 vCPUs (AMD EPYC), summing to 7.9 min.", "Together these used 2.3 vCPU-hours."]}}